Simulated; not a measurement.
{"molecule": "TiCpH", "what": "The cross section and rate for the ionisation of (cyclopentadienyl)hydridotitanium by electrons, with its polarisability, in the gas", "formula": "C5H6Ti", "ligands": {"Cp": "cyclopentadienyl"}, "about": "Each species is calculated as one molecule in vacuum, in its lowest form found. Molecules are chosen to fill series, and some have never been made.", "series": ["The ions of MCpH, in the gas", "The ions of TiHX, in the gas", "The ions of TiCpX, in the gas", "The ions of TiCp₂₋ₙHₙ, in the gas", "The ions of TiCpHₙ, in the gas"], "method": {"structure": "The lowest form found of the neutral, a triplet, from starts that the learned potential OrbMol-v2 proposed. It was relaxed in ωB97X-D3(BJ), in PySCF.", "cross_section": "The binary-encounter-Bethe (BEB) model of Kim and Rudd (Phys. Rev. A 50, 3954), a formula with no fitted constant, on the binding and kinetic energies of Hartree–Fock orbitals from PySCF 2.15.1. Those are in def2-TZVP. The level with the largest share (82%) of the orbital that ωB97X-D3(BJ)'s ion lacks is moved to ωB97M-V's vertical ionisation energy, as is any that lies above that, and the others keep Hartree–Fock's energies, which are often too deep. The rates depend strongly on those levels, so they're rougher than the peak. It's the total over all the ions that a collision gives, but leaves out excitation followed by autoionisation. Orbitals of like energies are listed together. Atoms beyond Ne have that basis uncontracted, and SBKJC core potentials, after Huo and Kim (Chem. Phys. Lett. 319, 576). Ionisation from those cores is left out.", "on_G₀W₀'s_levels": "The same sum, on ωB97X-D3(BJ)'s orbitals in that basis, with their binding energies from PySCF's G₀W₀ (density-fitted, by analytic continuation), and with no level moved. Each estimates a band of the photoelectron spectrum, without spin–orbit coupling, though beyond about 20 eV a real band often breaks up into satellites. Levels that DFT puts deeper than 40 eV only keep DFT's energies, and are marked so. A level's make-up is Löwdin's, in the free atoms' orbitals. Each spin has levels of its own, which only roughly stand for the ion's multiplets.", "dipole_and_polarisability": "ωB97M-V without its VV10 term, in PySCF, with all electrons in x2c-TZVPPall and diffuse functions. The polarisability is the electronic part alone, from the dipole in small static fields."}, "checks_against_measurements": ["On 1 measured peak cross section of a transition metal's compound, BEB on Hartree–Fock's levels is off by 0.30 Å² (2.0%), but that is too few to judge. BEB on G₀W₀'s levels is off by 9.7%.", "The rates, and the cross sections away from the peak, aren't checked.", "On 23 measured first photoelectron bands of transition metals' compounds (mostly closed shells), G₀W₀ is off by a mean of 0.25 eV (2.6%) and at most 0.7 eV, which passes the limit of 5% that was set beforehand. Their deeper levels aren't checked.", "On 16 measured polarisabilities (of hydrides, halides, three metallocenes and OsO4), ωB97M-V is off by a mean of 0.31 Å³ (3.6%), which passes the limit of 6% that was set beforehand, as do its trends. It had no case like this one, so this counts as unchecked."], "vertical_ionisation_energy_eV": {"ωB97M-V": 6.68, "PBE0-D3(BJ)": 6.63, "r²SCAN-D4": 6.59, "B2GP-PLYP-D3(BJ)": 6.63, "CCSD(T)": 6.7}, "Hartree–Fock_orbitals_[binding_eV,kinetic_eV,electrons]": [[8.2, 40.7, 1, "moved to the ionisation energy"], [9.3, 30.3, 4], [10.0, 15.3, 1], [10.7, 57.6, 1], [10.8, 99.4, 1], [14.6, 36.8, 4], [14.9, 26.0, 2], [15.3, 34.4, 4], [19.6, 26.2, 2], [20.5, 35.7, 4], [26.5, 41.4, 4], [32.2, 39.0, 2], [46.2, 64.7, 3], [50.2, 64.9, 3], [76.6, 36.7, 1], [79.9, 36.8, 1], [305.8, 435.9, 10]], "BEB_cross_section_Å²": {"8 eV": 0.195, "10 eV": 0.689, "12 eV": 1.86, "15 eV": 3.5, "20 eV": 6.56, "30 eV": 10.9, "50 eV": 14.3, "70 eV": 14.9, "100 eV": 14.5, "200 eV": 11.5, "500 eV": 6.76, "1000 eV": 4.11}, "its_peak": {"eV": 72, "Å²": 14.9}, "BEB_rate_coefficient_for_Maxwellian_electrons_m³_per_s": {"kT = 2 eV": {"value": 1e-15, "with_the_methods'_highest_and_lowest_ionisation_energies": [9.9e-16, 1e-15]}, "kT = 3 eV": {"value": 5.6e-15, "with_the_methods'_highest_and_lowest_ionisation_energies": [5.5e-15, 5.6e-15]}, "kT = 5 eV": {"value": 2.7e-14, "with_the_methods'_highest_and_lowest_ionisation_energies": [2.7e-14, 2.8e-14]}, "kT = 10 eV": {"value": 1.2e-13, "with_the_methods'_highest_and_lowest_ionisation_energies": [1.2e-13, 1.2e-13]}}, "on_G₀W₀'s_levels": {"G₀W₀_levels_[binding_eV,kinetic_eV,electrons,make-up]": [[6.8, 61.0, 1, "52% Ti 3d, 31% Ti 4s"], [7.7, 97.3, 1, "92% Ti 3d"], [9.2, 17.6, 1, "69% H 1s"], [9.3, 35.0, 1, "46% H 1s, 30% Ti 3d"], [9.4, 33.8, 4, "86% C 2p"], [13.5, 37.4, 4, "78% C 2p"], [13.7, 27.1, 2, "88% C 2p"], [14.2, 35.3, 4, "70% C 2p, 26% H 1s"], [18.0, 26.6, 2, "56% C 2p, 30% H 1s"], [18.4, 36.6, 4, "48% C 2p, 25% C 2s"], [22.9, 42.2, 4, "54% C 2s, 29% C 2p"], [27.3, 39.7, 2, "63% C 2s, 24% C 2p"], [41.7, 64.4, 3, "98% Ti 3p", "DFT's"], [43.6, 64.8, 3, "99% Ti 3p", "DFT's"], [67.0, 36.5, 1, "98% Ti 3s", "DFT's"], [68.7, 36.7, 1, "98% Ti 3s", "DFT's"], [280.0, 435.4, 10, "99% C 1s", "DFT's"]], "BEB_cross_section_Å²": {"8 eV": 0.137, "10 eV": 0.754, "12 eV": 2.02, "15 eV": 3.99, "20 eV": 7.46, "30 eV": 12.3, "50 eV": 15.9, "70 eV": 16.6, "100 eV": 16.1, "200 eV": 12.7, "500 eV": 7.45, "1000 eV": 4.52}, "its_peak": {"eV": 71, "Å²": 16.6}, "BEB_rate_coefficient_for_Maxwellian_electrons_m³_per_s": {"kT = 2 eV": 1e-15, "kT = 3 eV": 6e-15, "kT = 5 eV": 3e-14, "kT = 10 eV": 1.3e-13}, "agreement": "Its first level, at 6.82 eV, is 2% above ωB97M-V's vertical ionisation energy. Its peak is 11% above that on Hartree–Fock's levels, and its rate at kT = 3 eV is 9% above theirs."}, "in_ωB97M-V": {"dipole_moment_D": 2.55, "mean_polarisability_Å³": 14.3}, "atoms_in_ωB97X-D3(BJ)_Å": "Ti 0.000 0.000 0.000; C -2.190 -0.204 0.749; C -1.633 -1.507 0.789; C -0.605 -1.513 1.758; C -0.521 -0.221 2.318; C -1.499 0.592 1.697; H -3.011 0.118 0.124; H -1.944 -2.351 0.189; H 0.020 -2.357 2.015; H 0.174 0.094 3.084; H -1.695 1.632 1.920; H 1.010 0.594 -1.405", "run_times": ["ωB97X-D3(BJ) relaxations of a neutral species, with its vibrations, and its single points in four functionals and with spin–orbit coupling, and its ions at that structure, its Hartree–Fock orbitals and its dipole in small fields, in PySCF (12 atoms): 1,862 s on 8 vCPUs (AMD EPYC).", "ωB97X-D3(BJ) single points of a neutral and its cation, with the neutral's Hartree–Fock orbitals and G0W0 levels, in PySCF (12 atoms): 218 s on 4 vCPUs (Intel Xeon)."]}